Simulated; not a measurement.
{"formula": "BiCuNpO6", "space_group": "Cc", "property": "relaxed structure and formation energy", "method": {"name": "r²SCAN+U (U = 3 eV on Cu)", "program": "dft", "known_error": "On oxides, oxysalts and halides of mono- and divalent Cu in our tests, each left out of the fit of its elements' energies, it missed measured formation enthalpies by 0.02 eV per atom on average."}, "notes": ["A learned potential took the relaxation's first steps, and DFT finished it. No distortion of lower symmetry was looked for, except any that an order of spins or orbitals brings, so the crystal may be unstable against one.", "The values with spin–orbit coupling rest on a further run, with no atom moved and the spins started along c. All the others leave it out. With Pa to Cm we haven't tested the coupling's effect on the formation energy against measurement, and it can differ much between functionals and between programs.", "The hull is built from a list of measured and predicted phases of these elements, in the same method. Most of those were relaxed by a learned potential and then loosely by DFT, which in a few left the potential's cell as it was.", "The energies of the metals with a U, and of O₂, F₂ and Cl₂, each have a shift that is fitted to measured formation enthalpies.", "A label such as O1 counts that element's sites, in the structure's order.", "Our list of phases has no other structure of this formula, so none was compared.", "Neptunium has no stable isotope, so this crystal is radioactive.", "Its gap is called direct or indirect in the zone of the magnetic cell, which is twice as large as the crystal's primitive cell and folds its bands.", "In our tests on ten oxides and oxychlorides of divalent Cu, the gap in r²SCAN with a U missed measured ones by 0.4 eV on average, and was from 1.0 too narrow to 0.4 too wide.", "With spin–orbit coupling a gap in r²SCAN+U is usually too narrow, so it needn't be nearer the real one than the gap without.", "r²SCAN+U can choose the wrong magnetic order, or give one to a crystal that really has none.", "Where Cu is beyond divalent, the gap and the moments can be false: r²SCAN with a U gave both to LaCuO₃, whose films are paramagnetic metals (Wang et al., arXiv:2504.07369, 2025).", "With a U, an order of the d orbitals can distort a crystal far more than it really does."], "caution": "Some of these results are doubtful; see the notes after them.", "structure": {"cell": {"a": 5.569, "b": 8.943, "c": 10.051, "beta": 92.5}, "sites": [["Bi", "4a", 0, 0.0019, 0], ["Cu", "4a", 0.0224, 0.3166, 0.7497], ["Np", "4a", 0.0139, 0.3451, 0.2483], ["O", "4a", 0.1541, 0.1964, 0.3642], ["O", "4a", 0.16, 0.4844, 0.8647], ["O", "4a", 0.1959, 0.1625, 0.8507], ["O", "4a", 0.3319, 0.3339, 0.1461], ["O", "4a", 0.3639, 0.3068, 0.6229], ["O", "4a", 0.3851, 0.0129, 0.1413]], "relaxed_in": "r²SCAN+U (U = 3 eV on Cu)", "before_relaxation": {"source": "a calculated one from the Alexandria database", "space_group": "P-31c", "cell": {"a": 5.34, "c": 10.222}, "sites": [["Bi", "2b", 0, 0, 0], ["Cu", "2c", "1/3", "2/3", 0.25], ["Np", "2d", "2/3", "1/3", 0.25], ["O", "12i", 0.008, 0.3583, 0.6386]]}}, "values": {"formation_energy_eV_per_atom": -1.888, "energy_above_hull_meV_per_atom": 90, "band_gap_eV": 0.55, "gap_is_direct": true, "least_direct_gap_eV": 0.55, "density_g_per_cm3": 8.04, "volume_Å3_per_atom": 13.89, "magnetic_order": "antiferromagnetic", "kind_of_order_is_decided_in_this_method": true, "net_moment_μB_per_formula_unit": 0.0, "formation_energy_with_spin_orbit_eV_per_atom": -1.873, "band_gap_with_spin_orbit_eV": 0.38, "dimensions_of_bonding": 3, "is_polar": true, "nearest_neighbours_Å": {"Np–O": 1.91, "Cu–O": 1.94, "Bi–O": 2.26}, "neighbours": {"Bi": "6 O at 2.26 to 2.52 Å [BiO₆ octahedron, uneven bonds, angles 84 to 95°]", "Cu": "6 O (4 at 1.94 to 2.02 and 2 at 2.34 to 2.40 Å) [CuO₆ octahedron, uneven bonds, angles 77 to 98°]", "Np": "6 O at 1.91 to 2.09 Å [NpO₆ octahedron, angles 83 to 94°]", "O1 and O5": "1 Np at 1.91 to 2.01 Å, 1 Cu at 2.34 to 2.40 Å and 1 Bi at 2.26 to 2.42 Å", "O2, O3, O4 and O6": "1 Cu at 1.94 to 2.02 Å, 1 Np at 1.96 to 2.09 Å and 1 Bi at 2.29 to 2.52 Å"}, "shortest_distances_of_other_pairs_Å": {"Cu–Np": 3.03, "Bi–Cu": 3.78, "Bi–Np": 3.87}, "lowest_mixture_of_other_formulas": [{"formula": "Bi2NpO6", "space_group": "Pca2_1", "share_of_atoms": 0.5, "formation_energy_eV_per_atom": -2.218, "structure_is_by_analogy": true}, {"formula": "CuNpO4", "space_group": "P2_1/c", "share_of_atoms": 0.333, "formation_energy_eV_per_atom": -2.336, "structure_is_from": "Alexandria"}, {"formula": "CuO", "space_group": "C2/c", "share_of_atoms": 0.111, "formation_energy_eV_per_atom": -0.813, "structure_is_from": "the Materials Project"}, {"formula": "O2", "share_of_atoms": 0.056}], "energy_above_that_mixture_meV_per_atom": 90}, "notes_on_the_results": {"notes": ["The crystal's relaxation began in space group P-31c with 18 atoms in the primitive cell, and didn't keep that symmetry.", "Through its 6 O, Bi shares corners with 6 Cu and 6 Np. Through its 6 O, Cu shares edges with 3 Np, and corners with 6 Bi. Through its 6 O, Np shares edges with 3 Cu, and corners with 6 Bi.", "The formation energy is relative to rhombohedral Bi, Cu's fitted energy, α-Np and O₂'s fitted energy.", "Occupations of the d shells' natural orbitals, out of 1 for each spin, with U = 3 eV on Cu: Cu, majority 1.00, 0.99 × 3, 0.98 and minority 0.99 × 3, 0.98, 0.36.", "The electrons with a U may settle in several states, and this is the lowest that a search found in this cell. The orbitals with a U have less symmetry than the starting structure, and the atoms were free to follow.", "Spin–orbit coupling changes the gap by at most a third, and on average narrows the direct gaps by under a third of the least one, so the bands are taken not to be inverted by it. Its band edges weren't searched for again with spin–orbit coupling, so its gap with that may be too wide."]}, "run_times": {"relaxation_and_ground_state": ["The learned potential PET-OMat, first guess at the structure, which DFT may not use (18 atoms): 13 s on 4 vCPUs (AMD EPYC).", "r²SCAN+U single point, 12 runs: from 34 s (18 atoms, 48 k-points, light settings) to 7.7 min (18 atoms, 48 k-points, spin-polarised) on 4 vCPUs (Intel Xeon), summing to 26 min.", "r²SCAN+U single point, 15 runs (spin-polarised): from 25 s (18 atoms, 96 k-points, light settings) to 2.4 min (72 atoms, 16 k-points, light settings) on 16 vCPUs, summing to 17 min.", "r²SCAN+U search for the lowest filling of the orbitals, 3 runs (spin-polarised, light settings): from 42 s (36 atoms, 6 k-points) to 7.1 min (18 atoms, 12 k-points) on 4 vCPUs (Intel Xeon), summing to 9.9 min.", "r²SCAN+U relaxation, 5 runs (spin-polarised): from 2.6 min (18 atoms, 180 k-points, 2 steps) to 12 min (18 atoms, 75 k-points, 25 steps) on 16 vCPUs, summing to 36 min.", "r²SCAN+U single point with band energies, 4 runs (36 atoms, spin-polarised): from 71 s (24 k-points, bands at 16 k-points) to 13 min (90 k-points, bands at 94 k-points) on 16 vCPUs, summing to 22 min.", "r²SCAN+U+SOC single point with band energies (36 atoms, 24 k-points, bands at 16 k-points): 12 min on 16 vCPUs (Intel Xeon).", "Together these used 25 vCPU-hours."]}}